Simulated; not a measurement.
{"formula": "Hf2ZrNiPd3As4", "space_group": "Pm", "property": "Seebeck coefficient against doping and temperature", "of": {"carriers": "electrons"}, "method": {"name": "Boltzmann equation at a constant relaxation time, on r²SCAN's bands with spin–orbit coupling", "program": "The DFT code and BoltzTraP2 26.3.1", "known_error": "In our tests on six undoped semimetals at 300 K, it had the wrong sign in four, and missed the measured coefficients by 9 to 177 μV/K. In later tests with the DFT code on ScAs and WSi₂, whose bands overlap by over 1 eV, it had the right signs, and missed their small coefficients by up to 7 μV/K. Our only test on a doped crystal whose bands overlap by over 0.1 eV in r²SCAN was Cu₃SbSe₄, which is really a semiconductor, and there it missed measured coefficients by up to 340 μV/K."}, "notes": ["BoltzTraP2 interpolated the bands from 729 k-points that symmetry leaves distinct, and misses further points near the edges by about 2 meV.", "Each mass is that of one parabolic band with as many electrons and the same conductivity or Seebeck coefficient. Those are of the electrons alone, and count the undoped crystal's own among them.", "The values without an axis are for grains of all orientations side by side. In so low a symmetry the axes are the conductivity's principal ones, which are found anew at each doping and temperature.", "While one sign of carrier conducts, the coefficient depends on how the relaxation time changes with energy, and not on its length. The second set of values has scattering in proportion to the density of states, which in doped crystals missed measurements by more, nearly always falling short, and sometimes had the wrong sign. Among undoped semimetals it had the measured sign in CoSi, NbP, NbAs, TaAs and ScAs, but on r²SCAN's bands not in Fe₂VAl.", "Doping only moves the Fermi level in the static crystal's bands, which is crude at 10²¹ per cm³. Phonon drag and polarons are left out, and whether the crystal can be so doped or so heated isn't calculated."], "caution": "Some of these results are doubtful; see the notes after them.", "values": {"net_doping_per_cm3": [1e+18, 1e+19, 1e+20, 1e+21], "seebeck_coefficient_microvolt_per_K": {"300 K": [-5, -6, -10, -23], "600 K": [-3, -4, -10, -42], "900 K": [-4, -4, -9, -44]}, "seebeck_coefficient_with_scattering_by_density_of_states_microvolt_per_K": {"300 K": [5, 5, 8, 8], "600 K": [4, 4, 6, 21], "900 K": [7, 7, 9, 24]}, "seebeck_coefficient_by_axis_microvolt_per_K": {"best conducting": {"300 K": [-2, -2, -5, -27], "600 K": [9, 8, 2, -31], "900 K": [20, 19, 14, -24]}, "second": {"300 K": [-1, -2, -12, -18], "600 K": [-2, -3, -15, -53], "900 K": [-8, -9, -18, -63]}, "third": {"300 K": [-23, -22, -18, -21], "600 K": [-34, -34, -30, -42], "900 K": [-51, -51, -48, -50]}}, "conductivity_over_relaxation_time_1e18_per_ohm_m_s": {"300 K": [19, 19, 20, 28], "600 K": [21, 21, 22, 28], "900 K": [24, 24, 24, 28]}, "conductivity_over_relaxation_time_by_axis_1e18_per_ohm_m_s": {"best conducting": {"300 K": [26, 26, 27, 35], "600 K": [29, 29, 29, 34], "900 K": [33, 33, 33, 35]}, "second": {"300 K": [20, 20, 21, 34], "600 K": [23, 23, 23, 34], "900 K": [25, 25, 25, 32]}, "third": {"300 K": [11, 11, 12, 15], "600 K": [12, 12, 13, 16], "900 K": [14, 14, 14, 17]}}, "undoped_seebeck_coefficient_microvolt_per_K": {"300 K": -5, "600 K": -3, "900 K": -4}, "undoped_seebeck_coefficient_with_scattering_by_density_of_states_microvolt_per_K": {"300 K": 5, "600 K": 4, "900 K": 7}, "undoped_seebeck_coefficient_by_axis_microvolt_per_K": {"best conducting": {"300 K": -2, "600 K": 9, "900 K": 20}, "second": {"300 K": -1, "600 K": -2, "900 K": -8}, "third": {"300 K": -23, "600 K": -34, "900 K": -51}}, "undoped_conductivity_over_relaxation_time_1e18_per_ohm_m_s": {"300 K": 19, "600 K": 21, "900 K": 24}, "undoped_conductivity_over_relaxation_time_by_axis_1e18_per_ohm_m_s": {"best conducting": {"300 K": 26, "600 K": 29, "900 K": 33}, "second": {"300 K": 20, "600 K": 23, "900 K": 25}, "third": {"300 K": 11, "600 K": 12, "900 K": 14}}, "undoped_carriers_of_each_sign_per_cm3": {"300 K": 2.1e+20, "600 K": 2.9e+20, "900 K": 4.1e+20}, "fermi_level_above_the_conduction_band_bottom_eV": {"300 K": [0.13, 0.14, 0.16, 0.3], "600 K": [0.13, 0.13, 0.15, 0.28], "900 K": [0.12, 0.13, 0.14, 0.25]}, "conductivity_mass_in_electron_masses": {"300 K": [0.74, 0.74, 0.79, 1.1], "600 K": [0.89, 0.89, 0.92, 1.3], "900 K": [1.1, 1.1, 1.2, 1.5]}, "seebeck_mass_in_electron_masses": {"300 K": [0.88, 0.89, 0.94, 1.2], "600 K": [1.0, 1.0, 1.1, 1.3], "900 K": [1.2, 1.2, 1.2, 1.4]}, "highest_power_factor_over_relaxation_time_1e10_W_per_m_K2_s": {"300 K": 1.4, "600 K": 4.9, "900 K": 5.5}, "doping_at_that_power_factor_per_cm3": {"300 K": 1e+21, "600 K": 1e+21, "900 K": 1e+21}, "seebeck_coefficient_at_that_power_factor_microvolt_per_K": {"300 K": -23, "600 K": -42, "900 K": -44}, "overlap_of_these_bands_eV": 0.38}, "structure": {"cell": {"a": 6.584, "b": 3.877, "c": 7.587, "beta": 90.27}, "sites": [["Hf", "1a", 0, 0, 0], ["Hf", "1b", 0.0766, 0.5, 0.6212], ["Zr", "1a", 0.5051, 0, 0.1304], ["Ni", "1b", 0.1685, 0.5, 0.2538], ["Pd", "1a", 0.3863, 0, 0.744], ["Pd", "1a", 0.915, 0, 0.3718], ["Pd", "1b", 0.6891, 0.5, 0.8682], ["As", "1a", 0.3024, 0, 0.4245], ["As", "1a", 0.7903, 0, 0.6818], ["As", "1b", 0.2827, 0.5, 0.9506], ["As", "1b", 0.7873, 0.5, 0.1934]], "relaxed_in": "r²SCAN", "starting_structure": "a calculated one from the Open Quantum Materials Database"}, "ground_state": {"method": "r²SCAN", "program": "dft", "energy_above_hull_meV_per_atom": 16, "magnetic_order": "none"}, "notes_on_the_results": {"notes": ["The undoped crystal's own electrons and holes change the coefficient by 10 μV/K or more up to 10²¹ per cm³ at 300 K, up to 10²¹ at 600 K and up to 10²¹ at 900 K, and the second set's often at heavier doping and lower temperature too. Those values hang on the overlap, and on giving electrons and holes the same relaxation time. r²SCAN can close a real gap. HSE06 gives these bands no gap.", "The bands have an overlap of 0.38 eV, against an overlap of 0.39 eV without spin–orbit coupling. A narrow gap or an overlap can change much with the method, and these results with it.", "Within 0.3 eV of their bottom, the conduction bands have minima at a point near k = (0.05, 0, 0.42) (one valley, in one spin–orbit branch). Here k is in the reciprocal axes of the conventional cell. Valleys with a barrier of under 15 meV between them count as one. Where the coupling parts the spins, a valley that is named for a point may lie beside it.", "If the real crystal has a gap, even HSE06 may leave it too narrow or closed, since the structure was relaxed without one, which can move the bonds that set it.", "The undoped values hang on the overlap, and the coefficient above all on the assumption that electrons and holes have the same relaxation time. At 300, 600 and 900 K the two sets disagree even in its sign, so the bands alone don't settle it.", "The highest power factor is sought among the dopings of 10¹⁷ to 10²¹ per cm³ that give the coefficient the carriers' own sign, and leave the Fermi level within 0.5 eV of the overlap. At 300, 600 and 900 K it is still rising at one of those limits. At 300, 600 and 900 K its coefficient is under 100 μV/K in size, so the carriers' own conduction of heat would leave a poor thermoelectric."]}, "run_times": {"this_property": ["r²SCAN+SOC single point with band energies, 7 runs (11 atoms, 256 k-points): from 68 s (bands at 59 k-points) to 4.1 min (bands at 132 k-points) on 16 vCPUs (Intel Xeon), summing to 20 min.", "BoltzTraP2, band interpolation and Boltzmann transport (11 atoms, 22 bands, 729 irreducible k-points): 36 s on 4 vCPUs (Intel Xeon).", "BoltzTraP2, band interpolation and search for valleys (11 atoms, 22 bands, 729 irreducible k-points): 24 s on 4 vCPUs (Intel Xeon).", "Together these used 5.4 vCPU-hours."]}}